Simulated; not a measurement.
{"formula": "BaAs2O6", "space_group": "C2/c", "property": "point defect", "of": {"defect": "N on O's site", "site": ["O", "8f", 0.1834, 0.3844, 0.0374]}, "method": {"name": "r²SCAN supercell at one k-point, searched from several starting structures in PBEsol, relaxed in VASP, given its energies by single points in our DFT code, corrected for its size, and set against HSE06's band edges", "program": "VASP 6.6.1 for the supercells' structures, with our DFT code for their energies, our DFT code for the band edges and the permittivity, and pydefect 0.10.1 for the correction", "known_error": "Twenty-four acceptors' levels were 0.26 eV from measured ones on average, and mostly too deep; formation energies were 0.5 eV off for Schottky and Frenkel pairs, nearly all in halides, and a like calculation of neutral oxygen vacancies was 0.8 eV off. All those tests but the oxygen vacancies' had VASP's energies for the supercells, and not our DFT code's. The cells weren't relaxed again in our DFT code, which would usually change the energies only slightly. A capture's relaxation and emission peak are more sensitive to that."}, "notes": ["N₂ and O₂ are taken as no richer than at 1000 K and 1 bar, and all else is at 0 K.", "The remaining notes are on the crystal's structure and ground state.", "A real form can lie above another if it is made at high pressure or temperature. DFT can also misrank two forms, as r²SCAN puts rutile above anatase, and hcp Co above bcc.", "The gap in r²SCAN is typically 20 to 30% too narrow, by our tests."], "caution": "Some of these results are doubtful; see the notes after them.", "structure": {"cell": {"a": 7.358, "b": 17.848, "c": 4.991, "beta": 128.47}, "sites": [["Ba", "4e", 0, 0.1442, 0.25], ["As", "4e", 0, 0.5344, 0.25], ["As", "4e", 0, 0.6878, 0.25], ["O", "8f", 0.1443, 0.2678, 0.6459], ["O", "8f", 0.1776, 0.4695, 0.6059], ["O", "8f", 0.1834, 0.3844, 0.0374]], "relaxed_in": "r²SCAN", "starting_structure": "a calculated one from the Materials Project"}, "values": {"host_band_gap_eV": 5.0, "stable_charges": null, "transition_levels": [{"charges": "+3/+2", "above_valence_band_eV": null, "below_conduction_band_eV": null}, {"charges": "+2/+1", "above_valence_band_eV": null, "below_conduction_band_eV": null}, {"charges": "+1/0", "above_valence_band_eV": null, "below_conduction_band_eV": null}, {"charges": "0/-1", "above_valence_band_eV": 2.27, "below_conduction_band_eV": 2.73}], "formation_energy_with_fermi_level_at_valence_band_top_eV": {"+3": null, "+2": null, "+1": null, "0": 4.14, "-1": 6.41}, "formation_energy_with_fermi_level_in_mid_gap_eV": 3.91, "growth_for_these_energies": {"favours_the_defect": "most", "chemical_potentials_from_elements_at_0_K_eV": {"N": -1.03, "O": -1.44}, "in_equilibrium_with": ["N₂ gas at 1000 K and 1 bar", "solid Ba₂As₂O₇ from the Materials Project", "solid As₂O₃ from the Materials Project"]}, "unpaired_electrons": {"+3": null, "+2": null, "+1": 0, "0": 1, "-1": 0}, "capture_of_a_carrier": {"charge_before": 0, "captures": "electron", "zero_phonon_line_eV": 2.73, "relaxation_energy_eV": 1.29, "mean_phonon_energy_meV": 61, "huang_rhys_factor": 21.0, "classical_barrier_to_nonradiative_capture_eV": 0.4, "emission_peak_if_radiative_eV": 1.44, "emission_width_at_300_K_eV": 0.73}}, "ground_state": {"method": "r²SCAN", "program": "our DFT code", "energy_above_hull_meV_per_atom": 10, "magnetic_order": "none"}, "notes_on_the_results": {"notes": ["Charges from +3 to −1 were calculated, in a supercell of 72 atoms whose images lie 9.8 Å apart. There, at one mean-value k-point, away from Γ, VASP relaxed 22 defect structures with PBEsol, and then, with r²SCAN, the best at each charge that the defect held. A relaxation stops, often at its first step in the second functional, once it is predicted to gain under 4 meV more in the first or 8 meV in the second, and that gain is counted. One that runs out of steps may have up to 50 meV left. The size correction (after Kumagai and Oba) uses a static permittivity of 9.1 to 10.0 by axis. Of three sites it is on the one that is lowest at a charge of −1, by 0.10 and 0.24 eV in PBEsol. Its other charges were started only there, and on another site its levels may differ.", "Aligned by the mean electrostatic potential, HSE06's valence-band top lies 0.79 eV below r²SCAN's, and its conduction-band bottom 0.42 eV above r²SCAN's, whose gap is 3.80 eV with the supercell's settings. Unless it is said below, a deep level stays put while those edges move, so its depth changes by that edge's shift.", "The formation energies and levels are from single points in our DFT code with r²SCAN, at the same k-point, on the structures that VASP relaxed: the perfect cell's and the defect's at charges of +3, +2, +1, 0 and −1. The elements' energies are our DFT code's too, as the chemical potentials are. The structures, the spins, the orbitals that decide which states count and the relaxation that follows a capture are VASP's. So are r²SCAN's own gap and band edges above, and the energy by which the perfect crystal traps a carrier, which therefore compares only roughly with the energies here.", "At a charge of −1, it has 2 As at 1.78 to 1.84 Å, where O had 2 As at 1.77 to 1.89 Å. At a charge of 0, with one unpaired electron and 77% of the atoms' spin on one N, it has 2 As at 1.85 to 1.92 Å, where O had 2 As at 1.77 to 1.89 Å. At a charge of +2, with one unpaired electron and 90% of the atoms' spin on one N and one O, it has 1 O at 1.26 Å and 2 As at 1.91 to 1.97 Å, where O had 2 As at 1.77 to 1.89 Å, and lies 1.7 Å off the site, and 2 O atoms have moved 0.7 to 0.8 Å off their sites. At a charge of +3, it has 1 O at 1.20 Å and 1 As at 2.00 Å, where O had 2 As at 1.77 to 1.89 Å (of which 1 As is now 2.07 Å away), and lies 1.6 Å off the site, and one As atom has moved 0.9 Å off its site.", "At a charge of +1 it or the atoms near it can rearrange, but the best such structure that was found misses being stable by 0.25 eV where it comes nearest: it has 1 O at 1.24 Å and 1 As at 1.98 Å, where O had 2 As at 1.77 to 1.89 Å (of which 1 As is now 2.08 Å away), and lies 2.2 Å off the site, and one O atom has moved 1.1 Å away from the defect's site.", "At a charge of 0 the defect can capture an electron from the conduction-band bottom, which frees 2.73 eV. The atoms then move, by 3.6 amu^½ Å in mass-weighted distance, and give 1.29 eV to phonons, so the emission peaks at 1.44 eV. Of that relaxation, 0.42 eV is the correction for the cell's size, mostly for the ions' polarisation beyond it. The motion and its forces are only those within the cell. By the forces that set off that motion, the phonons' mean energy is 61 meV, and so the Huang–Rhys factor is 21. That makes the band 0.66 eV wide at half its height in the cold, and 0.73 eV at 300 K. The two states' parabolas cross 0.40 eV up, which is the classical barrier to capture without light. Any error in HSE06's gap passes into these energies. Stiff modes rule the phonons' mean energy, so the Huang–Rhys factor is a lower bound. The electron is taken from its band's edge, though by this method it first traps itself in this crystal, by 0.84 eV, which would lower the zero-phonon line by as much. In our tests in GaN, this method's emission peaks were 0.15 to 0.9 eV too low.", "The closed shell at a charge of +1 came out unstable beside a stable open one, from whose structure it wasn't started. So a lower form or spin of it may have been missed, and its energy and levels aren't settled.", "These numbers aren't settled, and are only for information. With the Fermi level at the valence-band top, the formation energy came out at 3.27 eV at a charge of +1.", "The size correction reaches 1.8 eV, so the energy at a charge of +3 is less sure. By this method, the last hole at a charge of +3 is bound hardly more deeply, if at all, than one that traps itself in the perfect crystal, which gains 0.88 eV with its self-interaction avoided. So it may belong or pass to the host, and that charge may not be stable. Only the nearest neighbours are listed, so longer bonds may be left out. HSE06 often makes so wide a gap too narrow, by a few tenths of an eV or, in the widest, by over 2 eV, so levels may lie further from one edge or both than is given, and one just inside the true gap may be missed. The edges' error also passes into the formation energies of charged states, and of those with a shallow or localised carrier.", "With two or more holes, this defect may have a lower structure than the search found, since the atoms around it can then bond or move in more ways than were tried. So the values that this is likeliest to change aren't given, and the others are for the structures that were found.", "The remaining notes are on the crystal's structure and ground state.", "The crystal lies 10 meV per atom above another structure of this formula, one built by analogy with a form of SrAs₂O₆, in space group P6_3/mcm."]}, "run_times": {"this_property": ["Our DFT code, r²SCAN single point, 7 runs: from 9 s (18 atoms, 36 k-points) to 82 s (72 atoms, 1 k-point, spin-polarised, charged cell) on 4 vCPUs, summing to 3.8 min.", "Our DFT code, HSE06 single point (18 atoms, 24 k-points): 38 s on 16 vCPUs (AMD EPYC).", "Our DFT code, r²SCAN single point with band energies (18 atoms, 72 k-points, bands at 4 k-points): 16 s on 4 vCPUs (AMD EPYC).", "Our DFT code, r²SCAN DFPT Γ-point phonons, permittivity and Born charges with their ground state (18 atoms, 36 k-points, further k-points of its own for the field's response): 40 s on 16 vCPUs (AMD EPYC).", "pydefect, finite-size charge corrections, 25 runs: 2 to 4 s each on 4 vCPUs, summing to 62 s.", "Its runs, timed or not, include those on the perfect crystal, and any on an element, but not those behind its hull of competing phases."]}}